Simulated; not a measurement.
{"formula": "Ag5SbS4", "space_group": "Cmc2_1", "property": "piezoelectric response", "method": {"name": "r²SCAN, from the Berry phases and stresses of strained cells, the Born charges and the vibrations at Γ, at 0 K", "program": "dft", "known_error": "In our tests of r²SCAN on three crystals like wurtzite, d₃₃ was 2 to 20% from the measured one, and a soft crystal's coefficients, or those whose electrons' and atoms' parts largely cancel, can be much further off."}, "notes": ["The coefficients are the independent ones of one domain, in Voigt's notation, with x along a and y in the plane of a and b. e is for a held strain, and d for a free crystal. Both change sign in the inverted crystal.", "The values leave out spin–orbit coupling.", "The remaining notes are on the crystal's structure and ground state.", "r²SCAN puts Cu's and Ag's filled d levels too high, so such a compound's gap is typically 0.6 to 1.1 eV too narrow, and can close."], "caution": "Some of these results are doubtful; see the notes after them.", "values": {"largest_longitudinal_e_C_per_m2": null, "largest_longitudinal_d_pC_per_N": null, "largest_shear_d_pC_per_N": null, "size_of_hydrostatic_d_pC_per_N": null, "largest_longitudinal_g_mV_m_per_N": null, "largest_thickness_coupling_k2_percent": null, "largest_shear_thickness_coupling_k2_percent": null, "largest_clamped_film_e31f_C_per_m2": null, "largest_harvesting_figure_GPa": null, "e_C_per_m2": null, "d_pC_per_N": null}, "structure": {"cell": {"a": 7.79, "b": 12.387, "c": 8.811}, "sites": [["Ag", "4a", 0, 0.1426, 0], ["Ag", "8b", 0.1927, 0.0592, 0.3485], ["Ag", "8b", 0.1845, 0.3776, 0.161], ["Sb", "4a", 0, 0.3267, 0.5645], ["S", "4a", 0, 0.0254, 0.6522], ["S", "4a", 0, 0.4843, 0.9713], ["S", "8b", 0.2318, 0.2659, 0.3974]], "relaxed_in": "r²SCAN", "starting_structure": "a measured one from the Crystallography Open Database"}, "ground_state": {"method": "r²SCAN", "program": "dft", "energy_above_hull_meV_per_atom": 8, "magnetic_order": "none"}, "notes_on_the_results": {"notes": ["No reliable coefficients were found. With the atoms free, the lowest eigenvalue of the elastic constants, which counts a shear's constant twice, is −20.6 GPa. That rests on the vibration at 13 cm⁻¹, a small error in which would change it greatly, so the calculation can't tell whether the crystal is mechanically stable. The lowest eigenvalue belongs to the strain ε₅, with x along a and y in the plane of a and b. What the strained cells gave in r²SCAN follows. Those numbers are for a cell that is held in this shape, and don't count as results. Elastic constants, with the atoms free and no field: C₁₁ = 80.8, C₁₂ = 40.2, C₁₃ = 35.0, C₂₂ = 63.1, C₂₃ = 29.2, C₃₃ = 39.7, C₄₄ = 14.6, C₅₅ = −10.3 and C₆₆ = 12.7 GPa. Piezoelectric stress coefficients, with x along a and y in the plane of a and b: e₁₅ = 0.22, e₂₄ = 0.10, e₃₁ = −0.13, e₃₂ = 0.06 and e₃₃ = −0.13 C/m².", "The lowest vibration at Γ, at 12 cm⁻¹, is too near zero to tell whether the crystal would distort."]}, "run_times": {"this_property": ["r²SCAN DFPT Γ-point phonons, permittivity and Born charges with their ground state (20 atoms, 60 k-points, further k-points of its own for the field's response): 5.0 min on 16 vCPUs (AMD EPYC).", "r²SCAN DFPT Γ-point phonons with their ground state (20 atoms, 240 k-points): 7.7 min on 16 vCPUs (AMD EPYC).", "r²SCAN single point with Berry-phase polarisation (20 atoms, 100 k-points): 52 s on 4 vCPUs (AMD EPYC).", "r²SCAN single point with Berry-phase polarisation, 6 runs (20 atoms, 100 k-points): 20 to 80 s each on 16 vCPUs, summing to 3.6 min.", "Together these used 4.4 vCPU-hours."]}}